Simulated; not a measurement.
{"formula": "Ca8Pt2Cu", "space_group": "Cm", "property": "relaxed structure and formation energy", "method": {"name": "r²SCAN", "program": "our DFT code", "known_error": "On alloys and other crystals with few anions or none in our tests, it missed measured formation enthalpies by 0.05 eV per atom and volumes by 1.5% on average. Its competing phases and elements may have used any of our builds. Put on one zero, their energies agreed within 0.13 meV per atom in nine of ten, but about one magnetic run in fifty ended in another state."}, "notes": ["The values with spin–orbit coupling rest on a further run, with no atom moved. All the others leave it out. In our tests on six compounds, our DFT code and VASP differed by 0.01 eV per atom on average in the coupling's effect on the formation energy.", "The hull is built from a list of measured and predicted phases of these elements, in the same method. Most of those were relaxed by a learned potential and then loosely by DFT, which in a few left the potential's cell as it was.", "In our tests the cohesive energies of 22 transition metals missed by 0.4 eV per atom on average, and a compound carries its elements' errors in proportion.", "The states at the Fermi level are averaged over about 0.1 eV.", "A label such as Ca1 counts that element's sites, in the structure's order.", "The formation energy is relative to fcc Ca, fcc Pt and fcc Cu.", "Our list of phases has no other structure of this formula, so none was compared."], "values": {"formation_energy_eV_per_atom": -0.407, "energy_above_hull_meV_per_atom": 86, "cohesive_energy_eV_per_atom": 3.31, "band_gap_eV": 0.0, "states_at_fermi_level_per_eV_per_atom": 0.7, "unenhanced_sommerfeld_coefficient_mJ_per_K2_per_mol_of_atoms": 1.65, "density_g_per_cm3": 3.83, "volume_Å3_per_atom": 30.53, "magnetic_order": "none", "formation_energy_with_spin_orbit_eV_per_atom": -0.391, "band_gap_with_spin_orbit_eV": 0.0, "states_at_fermi_level_with_spin_orbit_per_eV_per_atom": 0.7, "dimensions_of_bonding": 3, "is_polar": true, "nearest_neighbours_Å": {"Ca–Pt": 2.89, "Ca–Cu": 3.1}, "neighbours": {"Ca1 and Ca2": "2 Pt at 3.05 to 3.06 Å, 1 Cu at 3.23 to 3.43 Å and 10 Ca at 3.53 to 4.08 Å", "Ca3": "1 Cu at 3.13 Å, 2 Pt at 3.20 and 3.25 Å and 8 Ca at 3.57 to 4.01 Å", "Ca4": "2 Pt at 2.89 and 2.93 Å, 1 Cu at 3.18 Å and 7 Ca at 3.41 to 3.73 Å", "Ca5": "2 Pt at 2.92 and 2.94 Å, 1 Cu at 3.10 Å and 8 Ca at 3.41 to 3.92 Å", "Pt": "8 Ca at 2.89 to 3.25 Å [square antiprism]", "Cu": "8 Ca at 3.10 to 3.43 Å"}, "lowest_mixture_of_other_formulas": [{"formula": "Ca5Pt2", "space_group": "C2/c", "share_of_atoms": 0.509, "formation_energy_eV_per_atom": -0.738, "structure_is_from": "the Materials Project"}, {"formula": "Ca2Cu", "space_group": "Pnma", "share_of_atoms": 0.273, "formation_energy_eV_per_atom": -0.084, "structure_is_from": "the Materials Project"}, {"formula": "Ca5Pt", "space_group": "Pnma", "share_of_atoms": 0.218, "formation_energy_eV_per_atom": -0.432, "structure_is_by_analogy": true}], "energy_above_that_mixture_meV_per_atom": 86}, "structure": {"cell": {"a": 8.881, "b": 12.984, "c": 6.047, "beta": 105.56}, "sites": [["Ca", "2a", 0, 0, 0], ["Ca", "2a", 0.2608, 0, 0.6002], ["Ca", "4b", 0.1264, 0.2724, 0.7948], ["Ca", "4b", 0.3303, 0.3663, 0.3819], ["Ca", "4b", 0.4272, 0.1345, 0.1955], ["Pt", "4b", 0.1316, 0.1861, 0.3017], ["Cu", "2a", 0.6304, 0, 0.9644]], "relaxed_in": "r²SCAN", "before_relaxation": {"source": "a calculated one from the Alexandria database", "space_group": "Cm", "cell": {"a": 8.961, "b": 13.073, "c": 6.023, "beta": 105.46}, "sites": [["Ca", "2a", 0, 0, 0], ["Ca", "2a", 0.2571, 0, 0.601], ["Ca", "4b", 0.1255, 0.271, 0.7967], ["Ca", "4b", 0.3295, 0.3666, 0.3834], ["Ca", "4b", 0.4257, 0.134, 0.1967], ["Pt", "4b", 0.1302, 0.1863, 0.3018], ["Cu", "2a", 0.6305, 0, 0.9638]]}}, "notes_on_the_results": {"notes": ["DFT reaches this structure both by itself and after a learned potential has taken the relaxation's first steps. No distortion of lower symmetry was looked for, except any that an order of spins or orbitals brings, so the crystal may be unstable against one.", "No moments survive from a start with parallel spins."]}, "run_times": {"relaxation_and_ground_state": ["The learned potential PET-MAD, first guess at the structure, which DFT may not use (11 atoms): 11 s on 4 vCPUs (AMD EPYC).", "Our DFT code, r²SCAN single point, 3 runs (11 atoms): from 27 s (96 k-points, light settings) to 1.9 min (30 k-points, spin-polarised) on 4 vCPUs (Intel Xeon), summing to 3.6 min.", "Our DFT code, r²SCAN single point, 2 runs (11 atoms): 14 s (288 k-points) and 34 s (96 k-points, spin-polarised, light settings) on 16 vCPUs.", "Our DFT code, r²SCAN relaxation, 2 runs (11 atoms): 12 s (54 k-points, 4 steps) and 29 s (135 k-points, 5 steps) on 16 vCPUs (Intel Xeon).", "Our DFT code, r²SCAN single point with band energies (11 atoms, 150 k-points, bands at 219 k-points): 52 s on 16 vCPUs (Intel Xeon).", "Our DFT code, r²SCAN single point with density of states (11 atoms, 75 k-points, 600-point k-mesh for the density of states): 49 s on 16 vCPUs (Intel Xeon).", "Our DFT code, r²SCAN+SOC single point with density of states (11 atoms, 75 k-points, 600-point k-mesh for the density of states): 2.2 min on 16 vCPUs (Intel Xeon).", "Together these used 1.7 vCPU-hours."]}}